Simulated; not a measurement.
{"formula": "Ca2MoO5", "space_group": "C2", "property": "lattice thermal conductivity", "of": {"temperature_K": 600}, "method": {"name": "the phonons' Boltzmann equation with three-phonon, four-phonon and isotope scattering, and wave-like tunnelling between branches, on forces from r²SCAN", "program": "The DFT code, phono3py 4.13 and FourPhonon 1.3, with our own scripts for the force constants", "known_error": "In our test of r²SCAN near 300 K on 7 crystals with such strongly damped phonons, it was typically a factor of 1.4 from the measured value, and mostly too low."}, "notes": ["The crystal is taken as perfectly ordered, and any mixing of its elements on one kind of site, as in a solid solution, would usually lower the conductivity, and greatly if their masses differ widely.", "The conductivity is a mean over directions, for the perfect lattice as it is at 0 K, whether or not that survives to this temperature.", "The force constants were fitted to the forces in 178 randomly displaced supercells, with Born charges found by perturbation theory with r²SCAN.", "The strongest bonds set the cubic forces' share, which says little of a loosely held atom.", "The carriers' medians are weighted by the heat that each mode carries, and that of the free path needn't be the product of the other two. These medians follow whichever modes still carry the heat, so more scattering can raise them.", "Branches are counted from the lowest at each wavevector.", "The phonons' mesh has 1,350 wavevectors, and a listed mode's share of the heat is that of all its equivalent wavevectors together. The modes nearest Γ also stand for the longer waves that the mesh misses, so their shares, and those of the lowest frequencies, depend on the mesh. The four-phonon rates are sampled at random, so the lifetime and share of a mode that is scattered mostly that way can be far off.", "Tunnelling between branches is in the conductivity, and is left out of the shares of the heat and of the medians.", "The grains' walls are taken to scatter every phonon. The values by axis within one grain have the bulk crystal's tunnelling.", "An element's sites are numbered in the order in which the structure lists them.", "Wavevectors q are in the reciprocal axes of the conventional cell.", "The remaining notes are on the crystal's structure and ground state.", "In a wide-gap oxide of Ti, V, Nb, Ta, Mo or W, the gap in r²SCAN is typically 0 to 15% below the measured edge of absorption, by our tests."], "caution": "Some of these results are doubtful; see the notes after them.", "values": {"conductivity_W_per_m_K": 2.6, "conductivity_by_axis_W_per_m_K": {"a": 3.0, "b": 2.2, "c": 3.3}, "principal_conductivities_W_per_m_K": [2.2, 2.3, 3.4], "isotopically_pure_conductivity_W_per_m_K": 2.6, "conductivity_in_100_nm_grains_W_per_m_K": 2.2, "conductivity_by_axis_within_one_100_nm_grain_W_per_m_K": {"a": 2.5, "b": 1.8, "c": 2.7}, "frequency_below_which_heat_is_carried_in_100_nm_grains_cm-1": {"50%": 76, "90%": 607}, "percent_of_heat_by_the_lowest_three_branches_in_100_nm_grains": 73, "lattice_thermal_diffusivity_mm2_per_s": 1.0, "isochoric_heat_capacity_MJ_per_m3_K": 2.55, "heat_carriers": {"median_free_path_nm": 11, "median_speed_km_per_s": 3.0, "median_lifetime_ps": 3.3, "percent_of_heat_capacity_that_carries_half_the_heat": 1.0}, "frequency_below_which_heat_is_carried_cm-1": {"50%": 64, "90%": 426}, "percent_of_heat_by_frequency_cm-1": {"0 to 100": 73, "100 to 200": 10, "200 to 300": 4, "300 to 400": 2, "400 to 500": 2, "500 to 600": 1, "600 to 700": 4, "over 700": 4}, "percent_of_heat_by_branch": {"1": 25, "2": 30, "3": 23, "4": 3, "5": 1, "6": 1, "7 to 24": 17}, "modes_that_carry_the_most_heat": [{"branch": 2, "at": "q = (0, 1/15, 0)", "equivalent_wavevectors": 2, "frequency_cm-1": 16, "speed_km_per_s": 3.1, "lifetime_ps": 68, "percent_of_heat": 2.2}, {"branch": 3, "at": "q = (1/5, 1/15, −1/9)", "equivalent_wavevectors": 4, "frequency_cm-1": 51, "speed_km_per_s": 5.9, "lifetime_ps": 8.1, "percent_of_heat": 2.1}, {"branch": 2, "at": "q = (0, 0, 1/9)", "equivalent_wavevectors": 2, "frequency_cm-1": 26, "speed_km_per_s": 3.6, "lifetime_ps": 34, "percent_of_heat": 2.0}, {"branch": 3, "at": "q = (0, 1/15, 1/9)", "equivalent_wavevectors": 4, "frequency_cm-1": 52, "speed_km_per_s": 6.1, "lifetime_ps": 6.4, "percent_of_heat": 1.8}, {"branch": 1, "at": "q = (1/5, 0, −1/9)", "equivalent_wavevectors": 2, "frequency_cm-1": 22, "speed_km_per_s": 3.2, "lifetime_ps": 36, "percent_of_heat": 1.7}, {"branch": 1, "at": "q = (1/5, 0, 0)", "equivalent_wavevectors": 2, "frequency_cm-1": 21, "speed_km_per_s": 3.4, "lifetime_ps": 31, "percent_of_heat": 1.6}, {"branch": 3, "at": "q = (1/5, 0, −1/9)", "equivalent_wavevectors": 2, "frequency_cm-1": 45, "speed_km_per_s": 6.5, "lifetime_ps": 8.3, "percent_of_heat": 1.6}, {"branch": 3, "at": "q = (0, 0, 1/9)", "equivalent_wavevectors": 2, "frequency_cm-1": 48, "speed_km_per_s": 6.7, "lifetime_ps": 7.3, "percent_of_heat": 1.5}], "heat_capacity_weighted_anharmonic_linewidth_percent_of_frequency": 5.6, "cubic_forces_at_classical_thermal_displacements_percent_of_harmonic": 21, "four_phonon_percent_of_heat_carrying_phonons_scattering": 16, "tunnelling_percent_of_conductivity": 17}, "structure": {"cell": {"a": 10.414, "b": 4.339, "c": 6.45, "beta": 124.41}, "sites": [["Ca", "4c", 0.1963, 0, 0.7431], ["Mo", "2a", 0, 0.0648, 0], ["O", "2a", 0, 0.4727, 0], ["O", "4c", 0.0454, 0.9758, 0.318], ["O", "4c", 0.2134, 0.9985, 0.1276]], "relaxed_in": "r²SCAN", "starting_structure": "a calculated one from the Alexandria database"}, "ground_state": {"method": "r²SCAN", "program": "dft", "energy_above_hull_meV_per_atom": 71, "magnetic_order": "none"}, "notes_on_the_results": {"notes": ["The direction of the lowest principal value lies along b.", "The conductivity would be 18% higher without four-phonon scattering, and unchanged in the relaxation-time approximation.", "Our own correction for the longest sound waves, which phono3py's mesh samples poorly, gives 10% of the conductivity.", "Tunnelling isn't calculated again for the mean values without four-phonon scattering, with one isotope of each element and in grains, but is held at 0.45 W/(m K).", "By the fitted force constants, the lowest optical mode at Γ is 163 cm⁻¹, moving the atoms mostly along b, with 45% of its kinetic energy on O (32% on O2 and 11% on O3), 43% on Ca and 12% on Mo; and the lowest mode of the waves that double the cell, at q = (0, 0, 1/2), is 42 cm⁻¹, moving the atoms mostly along b, with 38% of its kinetic energy on Mo, 33% on Ca and 29% on O (14% on O3).", "At 600 K its phonons are strongly damped. Heat then also shifts their frequencies, which is left out, and can change the value by a third or more.", "A separate calculation of its harmonic spectrum, by frozen waves, found no imaginary mode at its own wavevectors."]}, "run_times": {"this_property": ["Drawing of randomly displaced supercells: 2 s on 4 vCPUs (AMD EPYC).", "r²SCAN single point, 178 runs: from 6 s (24 atoms, 6 k-points) to 31 s (32 atoms, 12 k-points) on 4 vCPUs, summing to 42 min.", "r²SCAN single point, 4 runs (40 atoms, 12 k-points): 9 to 11 s each on 16 vCPUs (AMD EPYC), summing to 41 s.", "r²SCAN DFPT permittivity and Born charges with their ground state (8 atoms, 72 k-points, further k-points of its own for the field's response): 6 s on 16 vCPUs (AMD EPYC).", "phono3py and FourPhonon, phonon Boltzmann transport with three-phonon scattering and randomly sampled four-phonon processes, after a fit of force constants to given forces (8 atoms, 1,350 three-phonon q-points): 6.1 min on 16 vCPUs (AMD EPYC).", "Together these used 4.7 vCPU-hours."]}}